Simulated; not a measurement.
{"formula": "ZrS2", "space_group": "Fd-3m", "property": "elastic stiffness", "method": {"name": "r²SCAN, from the stresses under strains of about 1% with the atoms relaxed, at 0 K", "program": "dft", "known_error": "In our tests of r²SCAN on semiconductors and insulators without moments, the bulk modulus was typically 6% from the measured one (167 crystals), and the shear modulus 4%, mostly too high (57)."}, "notes": ["The constants are the independent ones, in Voigt's notation.", "The first three moduli are a polycrystal's, as Hill's means of Reuss's and Voigt's bounds, and they give the sound speeds and the Debye temperature. The hydrostatic bulk modulus is a single crystal's, in the limit of zero pressure. The minimum conductivity is Cahill's estimate of what vibrations alone would carry in the same solid fully disordered, at high temperature, and isn't the crystal's.", "An elastically stable crystal can still have unstable vibrations."], "values": {"bulk_modulus_GPa": 43.8, "shear_modulus_GPa": 29.8, "young_modulus_GPa": 73.0, "poisson_ratio": 0.22, "elastically_stable": true, "elastic_constants_GPa": {"C11": 71.7, "C12": 29.8, "C44": 37.8}, "density_g_per_cm3": 3.6, "hydrostatic_bulk_modulus_GPa": 43.8, "bulk_modulus_bounds_GPa": [43.8, 43.8], "shear_modulus_bounds_GPa": [28.6, 31.1], "universal_anisotropy_index": 0.42, "bulk_over_shear_modulus": 1.47, "young_moduli_along_x_y_z_GPa": [54.2, 54.2, 54.2], "linear_compressibilities_along_x_y_z_per_TPa": [7.62, 7.62, 7.62], "longitudinal_sound_speed_km_per_s": 4.82, "transverse_sound_speed_km_per_s": 2.88, "mean_sound_speed_km_per_s": 3.19, "debye_temperature_K": 329, "minimum_lattice_thermal_conductivity_W_per_m_K": 0.71}, "measured": ["Measured on ZrS2 (P-3m1): bulk modulus 32.7 GPa (powder, synchrotron XRD without pressure medium).", "Measured on ZrS2 (C6 (CdI2 type), P-3m1): density 3.87 g/cm³ (298 K).", "Measured on ZrS2 (hexagonal, P-3m1): density 3.82 g/cm³ (298 K)."], "structure": {"origin_choice": 2, "cell": {"a": 10.471}, "sites": [["Zr", "16c", 0, 0, 0], ["S", "32e", 0.2455, 0.2455, 0.2455]], "relaxed_in": "r²SCAN", "starting_structure": "a calculated one from the Alexandria database"}, "ground_state": {"method": "r²SCAN", "program": "dft", "energy_above_hull_meV_per_atom": 8, "magnetic_order": "none"}, "notes_on_the_results": {"notes": ["The remaining notes are on the crystal's structure and ground state.", "The crystal lies 8 meV per atom above another structure of this formula, one from the Materials Project in space group P-3m1.", "At its size, the gap in r²SCAN is typically 20 to 40% too narrow, by our tests, and can be under half the real one."]}, "run_times": {"this_property": ["r²SCAN relaxation in a fixed cell for the elastic constants, 3 runs (12 atoms, 6×6×6 k-mesh): from 6 s to 16 s (both of those: 3 steps) on 16 vCPUs, summing to 28 s."]}}